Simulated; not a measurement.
{"formula": "CsLa(SeO4)2", "space_group": "P-3", "property": "spin–orbit splittings at the band edges", "method": {"name": "r²SCAN with spin–orbit coupling", "program": "dft", "known_error": "In our tests on 11 semiconductors with no atom heavier than tellurium, r²SCAN's split-off energies were typically 5% under the measured ones (in Carrier and Wei, arXiv:cond-mat/0403409), while its gaps are usually too narrow, and its spin splittings have had only one test against measurement (Sakano et al., arXiv:1205.3005)."}, "notes": ["The bands, and so the gap, were made self-consistent with spin–orbit coupling, with no atom moved.", "The crystal has an inversion, which with time reversal keeps every level twofold, so no band's spins are split.", "The remaining notes are on the crystal's structure and ground state.", "The gap in r²SCAN is typically 20 to 30% too narrow, by our tests."], "values": {"r²SCAN_gap_without_the_coupling_eV": 4.99, "r²SCAN_gap_with_the_coupling_eV": 4.97, "valence_top_at": "Γ", "conduction_bottom_at": "Γ", "valence_spin_splitting_meV": 0, "valence_spin_splitting_coefficient_α_eV_Å": 0, "conduction_spin_splitting_meV": 0, "conduction_spin_splitting_coefficient_α_eV_Å": 0}, "structure": {"cell": {"a": 5.617, "c": 9.042}, "sites": [["Cs", "1a", 0, 0, 0], ["La", "1b", 0, 0, 0.5], ["Se", "2d", "1/3", "2/3", 0.2676], ["O", "2d", "1/3", "2/3", 0.089], ["O", "6g", 0.0908, 0.3682, 0.3333]], "relaxed_in": "r²SCAN", "starting_structure": "a calculated one from the Alexandria database"}, "ground_state": {"method": "r²SCAN", "program": "dft", "energy_above_hull_meV_per_atom": 45, "magnetic_order": "none"}, "notes_on_the_results": {"notes": ["Without the coupling, neither edge is a threefold level that lies clear of the other bands, so no split-off energy is given.", "The remaining notes are on the crystal's structure and ground state.", "The crystal lies 45 meV per atom above another structure of this formula, one built by analogy with a form of RbLaSe₂O₈, in space group P2_1/c."]}, "run_times": {"this_property": ["r²SCAN+SOC single point with band energies (12 atoms, 48 k-points, with a search for the band edges over many further k-points): 7 s on 16 vCPUs (AMD EPYC)."]}}